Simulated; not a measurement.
{"formula": "Ag2PdBr4", "space_group": "Cmce", "property": "electric field gradients and quadrupole couplings", "method": {"name": "r²SCAN+rVV10", "program": "dft", "known_error": "In our tests on 74 crystals, 83 quadrupole couplings of various elements lay typically 10% from the measured ones, and within 25% four times in five, though small ones can be far off."}, "notes": ["The gradients are for atoms at rest. Vzz is the tensor's principal value of largest size. A coupling is the size of eQVzz/h, for the isotope's tabulated quadrupole moment Q (Stone, IAEA, INDC(NDS)-0833, 2021). A site's number counts its element's sites in the structure's order.", "The remaining notes are on the crystal's structure and ground state.", "r²SCAN+rVV10 puts Cu's and Ag's filled d levels too high, so such a compound's gap is typically 1 to 2 eV too narrow, and can close."], "caution": "Some of these results are doubtful; see the notes after them.", "structure": {"cell": {"a": 10.715, "b": 8.251, "c": 8.186}, "sites": [["Ag", "8e", 0.25, 0.232, 0.25], ["Pd", "4a", 0, 0, 0], ["Br", "8d", 0.2298, 0, 0], ["Br", "8f", 0, 0.2013, 0.7783]], "relaxed_in": "r²SCAN+rVV10", "starting_structure": "a calculated one from the Open Quantum Materials Database"}, "values": {"sites": {"Ag": {"Vzz_1e21_V_per_m2": -3.45, "asymmetry": 0.06}, "Pd": {"Vzz_1e21_V_per_m2": null}, "Br1": {"Vzz_1e21_V_per_m2": 23.2, "asymmetry": 0.66, "Vzz_axis": "along a (towards a neighbouring Pd)", "isotope": "79Br", "quadrupole_coupling_size_MHz": 173, "highest_NQR_line_MHz": 92.5}, "Br2": {"Vzz_1e21_V_per_m2": 32.5, "asymmetry": 0.97, "isotope": "79Br", "quadrupole_coupling_size_MHz": 243, "highest_NQR_line_MHz": 139}}}, "ground_state": {"method": "r²SCAN+rVV10", "program": "dft", "energy_above_hull_meV_per_atom": 15, "magnetic_order": "none"}, "notes_on_the_results": {"notes": ["In 10²¹ V/m², Vzz comes out as −17.4 (asymmetry 0.03) at Pd. That isn't given as a value, since it's what is left of large parts that cancel, on which our codes have disagreed.", "By Löwdin's projections, Br1's p orbital along the axis of Vzz holds 1.64 electrons, and the two across it 1.87 each on average; Br2's p orbital along the axis of Vzz holds 1.60 electrons, and the two across it 1.90 each on average. These counts move charge from anions to cations, so they compare only between sites with like neighbours, and to about 0.03 electron. In our tests such counts followed large changes of a gradient, but not always those of about 10%.", "Where the asymmetry is near 1, Vzz's sign and axis say little."]}, "run_times": {"this_property": ["r²SCAN+rVV10 single point with electric field gradients (14 atoms, 128 k-points): 12 s on 16 vCPUs (AMD EPYC).", "r²SCAN+rVV10 single point (14 atoms, 128 k-points): 16 s on 16 vCPUs (Intel Xeon).", "Together these used 7.5 vCPU-minutes."]}}